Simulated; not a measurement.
{"property": "how strain changes a hop's barrier", "host": "3C-SiC", "formula": "SiC", "defect": "an interstitial Ge", "symbol": "Ge_i", "method": "Plane-wave PAW DFT, in a supercell of 256 sites with one k-point away from Γ, Gaussian smearing of 0.01 eV and no symmetry, at 0 K and without vibrations, dispersion or spin–orbit coupling. The starts are the lowest form and the highest saddle of the lowest path for long-range travel that a search with elastic bands had found in r²SCAN, without strain and with an older build. r²SCAN relaxed the atoms to 0.005 eV/Å without strain, and to 0.01 at each strain of the series. The saddle, to twice those forces, came from a minimum-mode search that tested its curvature and order once but not its ends, and was mostly followed by relaxations across that mode and our own Newton steps along it. HSE06 and PBEsol each moved the atoms again, without strain. Each method has its own lattice and elastic constants, and its cutoff's middle is 450 eV in r²SCAN, 390 eV in HSE06 and 390 eV in PBEsol. Each relaxed cell was searched for lower electronic states. A strained one starts from the unstrained structure and magnetic order, so another form may come lower under strain. Dipoles come from the stress less the perfect supercell's, averaged over the defect's own symmetry. Charged formation energies have Kumagai and Oba's correction, with r²SCAN's static permittivity and its slope in the strain. Their dipoles take the band edge's own slope, in place of the program's estimated offset. A barrier is a plain difference of energies.", "known_error": "This kind missed its check against measurements. The main methods missed five measured migration volumes, all small, by 93% of their mean size on average. Only one was in a host with a gap, germanium, where r²SCAN has the right sign but over twice the size. No saddle's anisotropy was checked. A migration volume can depend on the supercell's size, mostly in oxides and Ge. In r²SCAN a larger supercell changed 13 of 77 migration volumes by over 10% and 0.5 Å³, with a median of 19% among those. Ten of them were among the 32 in oxides, and two among the five in Ge.", "definitions": "Strain and stress are positive in tension. The conventional cell's a lies along x and its b in the plane of x and y, and tensors are listed as xx, yy, zz, yz, xz and xy. The elastic dipole is minus the formation energy's slope in the strain, with the atoms' chemical potentials fixed. The relaxation volume is that energy's slope in the pressure, where 1 Å³ is 6.24 meV/GPa. It's the crystal's change of volume at a fixed number of sites. An atom's listed neighbours are only its nearest, and may leave out bonds that are over about a tenth longer. A charged defect's values depend on where its electrons go, and have the Fermi level tied to the valence band's top unless they name the conduction band. Where a strain splits either edge, dipoles and slopes take its mean. The barrier is the saddle's energy over the lowest form's, which needn't lie beside it, and leaves out the defect's formation. The migration dipole is the saddle's less the mean over the lowest form's orientations, and a positive migration volume means that pressure raises the barrier. Under biaxial strain the crystal is a film on the named plane with a free face, and under uniaxial stress a bar along the named direction with free sides, both by linear elasticity. Slopes are for the printed orientation under each equivalent plane or direction. The series takes at each sign the one that lowers the energy most, as if the defect could turn, and does so for the form and the saddle separately, so it gives the easiest copy of this hop, which needn't be enough for long-range travel. The barrier's slopes hold only while a strain splits the lowest form's orientations by less than kT.", "notes": ["In its lowest form the added Ge has taken a site of Si, and the atom between the sites is the Si that it ousted.", "This charge needn't be the stable one at a given Fermi level."], "host_crystal": {"space_group": "F-43m", "a_b_c_Å": {"r²SCAN": [4.357, 4.357, 4.357], "HSE06": [4.349, 4.349, 4.349], "PBEsol": [4.356, 4.356, 4.356]}, "volume_per_atom_Å3": {"r²SCAN": 10.34, "HSE06": 10.28, "PBEsol": 10.33}, "bulk_modulus_GPa": {"r²SCAN": 226, "HSE06": 232, "PBEsol": 221}, "elastic_constants_in_r²SCAN_GPa": {"C11": 413, "C12": 133, "C44": 260}, "band_gap_eV": {"r²SCAN": 1.72, "HSE06": 2.22, "PBEsol": 1.24}, "gap_under_pressure_meV_per_GPa": {"r²SCAN": -2.8, "HSE06": -2.6, "PBEsol": -4.0}}, "lowest_form": {"charge": 4, "net_spin_μB": 0, "structure_in_r²SCAN": {"point_group_within_0.04_Å": "mm2", "in_words": "One Ge has 2 C at 1.88 Å, 2 C at 2.09 Å and 1 Si at 2.43 Å, and lies 0.25 Å from a site of Si, which in the perfect crystal has 4 neighbours at a mean 1.89 Å. One Si lies between the sites, with 4 C at 1.83 Å, 5 Si at 2.39 to 2.40 Å and 1 Ge at 2.43 Å.", "nearest_atoms_Å": ["Ge 0.00 0.00 -1.22", "Si 0.00 0.00 1.22", "C -1.08 -1.08 0.21", "C 1.05 -1.05 2.27", "C -1.05 1.05 2.27", "C 1.08 1.08 0.21", "C -1.16 1.16 -2.13", "C 1.16 -1.16 -2.13", "Si 0.00 0.00 3.61", "Si 0.00 2.40 1.22", "Si 0.00 -2.40 1.22", "Si 2.40 0.00 1.22", "Si -2.40 0.00 1.22"]}, "Bader_charges_and_volumes_in_r²SCAN": "Ge +1.50 e and 10.0 Å³; Si +3.05 e and 3.1 Å³; the perfect host's C -2.89 e and 16.4 Å³; the perfect host's Si +2.89 e and 4.2 Å³", "elastic_dipole_eV": {"r²SCAN": [18.2, 18.2, 18.5, 0.0, 0.0, -0.8], "HSE06": [17.5, 17.5, 18.0, 0.0, 0.0, -0.8], "PBEsol": [18.1, 18.1, 18.4, 0.0, 0.0, -0.7]}, "relaxation_volume_Å3": {"r²SCAN": 12.9, "HSE06": 12.2, "PBEsol": 13.2}, "relaxation_volume_with_the_Fermi_level_at_the_conduction_band_Å3": {"r²SCAN": 11.1, "HSE06": 10.6, "PBEsol": 10.7}}, "saddle": {"charge": 4, "net_spin_μB": 0, "structure_in_r²SCAN": {"point_group_within_0.04_Å": "m", "in_words": "One Ge lies between the sites, with 2 C at 1.81 to 1.82 Å and 4 Si at 2.50 to 2.51 Å. One Si lies between the sites, with 2 C at 1.73 Å and 2 Si at 2.42 Å. A site of Si, which in the perfect crystal has 4 neighbours at a mean 1.89 Å, is empty, with 4 C at 2.08 to 2.21 Å from its middle. The host's other largest moves are C by 0.33 Å.", "nearest_atoms_Å": ["Si 0.15 0.15 -1.25", "Ge -0.08 -0.08 1.35", "C -1.27 1.14 -1.28", "C 1.14 -1.27 -1.28", "C -1.36 -1.36 1.16", "C 1.19 1.19 1.09", "Si 2.30 -0.11 -2.34", "Si -0.11 2.30 -2.34", "Si -0.11 -2.45 2.15", "Si -2.45 -0.11 2.15", "Si 2.30 -0.04 2.13", "Si -0.04 2.30 2.13"]}, "Bader_charges_and_volumes_in_r²SCAN": "Ge +1.38 e and 10.0 Å³; Si +2.51 e and 6.0 Å³", "elastic_dipole_eV": {"r²SCAN": [27.8, 27.8, 14.4, -0.6, -0.6, 3.2], "HSE06": [27.4, 27.4, 12.9, -0.6, -0.6, 3.2], "PBEsol": [27.0, 27.0, 14.3, -1.0, -1.0, 2.8]}, "relaxation_volume_Å3": {"r²SCAN": 16.5, "HSE06": 15.6, "PBEsol": 16.5}, "relaxation_volume_with_the_Fermi_level_at_the_conduction_band_Å3": {"r²SCAN": 14.7, "HSE06": 13.9, "PBEsol": 14.0}}, "hop": {"largest_moves_between_its_ends": "Si by (0.0, 0.0, -1.9) Å and Ge by (0.0, 0.0, -1.9) Å", "barrier_eV": {"r²SCAN": 4.01, "HSE06": 4.07, "PBEsol": 3.65}, "migration_dipole_eV": {"r²SCAN": [9.5, 9.5, -3.9, -0.6, -0.6, 3.2], "HSE06": [9.8, 9.8, -4.8, -0.6, -0.6, 3.2], "PBEsol": [8.8, 8.8, -3.9, -1.0, -1.0, 2.8]}, "migration_volume_Å3": {"r²SCAN": 3.6, "HSE06": 3.4, "PBEsol": 3.3}, "slopes_of_the_barrier": {"meV_per_%_of_biaxial_strain": {"(0 0 1)": {"r²SCAN": -215, "HSE06": -228, "PBEsol": -204}, "(0 1 0), (1 0 0)": {"r²SCAN": 5, "HSE06": 16, "PBEsol": 13}}, "meV_per_%_of_strain_under_uniaxial_stress": {"[1 1 0]": {"r²SCAN": -144, "HSE06": -150, "PBEsol": -134}, "[1 -1 0]": {"r²SCAN": -85, "HSE06": -91, "PBEsol": -82}, "[1 0 -1], [0 1 -1]": {"r²SCAN": -3, "HSE06": 2, "PBEsol": -2}, "[0 1 1], [1 0 1]": {"r²SCAN": 9, "HSE06": 14, "PBEsol": 16}}}, "classical_rates_with_an_assumed_prefactor_of_1e13_per_s": {"at_400_°C": {"log10_of_hops_per_s": {"r²SCAN": -17.0, "HSE06": -17.5, "PBEsol": -14.3}, "factor_at_1_GPa_of_pressure": {"r²SCAN": 0.68, "HSE06": 0.69, "PBEsol": 0.7}, "range_of_the_methods_in_decades": 3.1}, "at_1000_°C": {"log10_of_hops_per_s": {"r²SCAN": -2.9, "HSE06": -3.1, "PBEsol": -1.5}, "factor_at_1_GPa_of_pressure": {"r²SCAN": 0.82, "HSE06": 0.82, "PBEsol": 0.83}, "range_of_the_methods_in_decades": 1.6}}}, "agreement_of_the_methods": "Each of the defect's volumes and slopes has 3 methods. Of the 10 that aren't close to zero, they agree on every sign, and their range is a median 9% of the largest size.", "series_in_r²SCAN": {"hydrostatic_pressure": {"volume_change_%": [-1.5, 0.0, 1.5], "pressure_GPa": [3.5, 0.0, -3.29], "lowest_form": {"mean_distance_from_Ge_to_its_4_nearest_C_Å": [1.977, 1.986, 1.996]}, "saddle": {"mean_distance_from_Ge_to_its_2_nearest_C_Å": [1.81, 1.817, 1.825]}, "barrier_eV": [4.081, 4.005, 3.929]}, "biaxial_strain_on_(0 0 1)_unless_another_is_named": {"strain_%": [-2.0, -1.0, 0.0, 1.0, 2.0], "stress_GPa": [-9.86, -4.76, 0.0, 4.44, 8.59], "volume_change_per_unit_strain": 1.35, "lowest_form": {"plane": ["(0 0 1)", "(0 0 1)", null, "(0 1 0)", "(0 1 0)"], "mean_distance_from_Ge_to_its_4_nearest_C_Å": [1.97, 1.978, 1.986, 1.994, 2.003]}, "saddle": {"plane": ["(0 1 0)", "(0 1 0)", null, "(0 0 1)", "(0 0 1)"], "mean_distance_from_Ge_to_its_2_nearest_C_Å": [1.809, 1.813, 1.817, 1.83, 1.841]}, "barrier_eV": [3.97, 3.996, 4.005, 3.79, 3.572]}, "uniaxial_stress_along_[1 1 0]_unless_another_is_named": {"strain_%": [-1.0, 0.0, 1.0], "stress_GPa": [-5.02, 0.0, 4.75], "volume_change_per_unit_strain": 0.72, "lowest_form": {"direction": ["[1 1 0]", null, "[1 -1 0]"], "mean_distance_from_Ge_to_its_4_nearest_C_Å": [1.982, 1.986, 1.991]}, "saddle": {"direction": ["[0 1 1]", null, "[1 1 0]"], "mean_distance_from_Ge_to_its_2_nearest_C_Å": [1.814, 1.817, 1.83]}, "barrier_eV": [4.001, 4.005, 3.866]}}, "run_times": ["r²SCAN relaxation and search for lower states of the perfect supercell, in the DFT code (256 atoms): 128 s on 8 vCPUs (AMD EPYC).", "r²SCAN relaxation and search for lower states, in the DFT code (257 atoms): 232 s on 8 vCPUs (Intel Xeon).", "r²SCAN relaxations and searches for lower states under strain of the perfect supercell, in the DFT code, 6 runs (256 atoms): 185 to 572 s each on 8 vCPUs (AMD EPYC).", "r²SCAN relaxations and searches for lower states under strain, in the DFT code (257 atoms): 2,373 s on 8 vCPUs (Intel Xeon).", "r²SCAN saddle search and search for lower states, in the DFT code (257 atoms): 996 s on 8 vCPUs (Intel Xeon).", "r²SCAN saddle searches and searches for lower states under strain, in the DFT code (257 atoms): 1,126 s on 8 vCPUs (AMD EPYC).", "HSE06 relaxation and search for lower states of the perfect supercell, in the DFT code (256 atoms): 32 s on one H200.", "HSE06 relaxation and search for lower states, in the DFT code (257 atoms): 25 s on one H100.", "HSE06 saddle search and search for lower states, in the DFT code (257 atoms): 34 s on one H100.", "PBEsol relaxation and search for lower states of the perfect supercell, in the DFT code (256 atoms): 73 s on 8 vCPUs (AMD EPYC).", "PBEsol relaxation and search for lower states, in the DFT code (257 atoms): 115 s on 8 vCPUs (Intel Xeon).", "PBEsol saddle search and search for lower states, in the DFT code (257 atoms): 138 s on 8 vCPUs (Intel Xeon)."]}